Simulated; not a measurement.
{"formula": "Rb2GaBS4", "space_group": "Fddd", "property": "effective masses", "method": {"name": "r²SCAN+rVV10 without spin–orbit coupling or phonons, as the bare bands' conductivity masses, averaged over each edge's carriers at 300 K", "program": "The DFT code and BoltzTraP2 26.3.1", "known_error": "In our tests against HSE06 with spin–orbit coupling, r²SCAN's mean masses were 8% off for the electrons of 12 semiconductors and 13% off for the holes of nine, which were mostly too light."}, "notes": ["A carrier's mass is the harmonic mean over directions.", "The distance to the next band is the least at one k-point, among the states within 0.1 eV of the edge.", "Coordinates of k are in the reciprocal axes of the conventional cell.", "The remaining notes are on the crystal's structure and ground state.", "The gap in r²SCAN+rVV10 is typically 20 to 30% too narrow, by our tests."], "structure": {"origin_choice": 2, "cell": {"a": 5.617, "b": 12.898, "c": 22.729}, "sites": [["Rb", "16g", 0.125, 0.125, 0.445], ["Ga", "8a", 0.125, 0.125, 0.125], ["B", "8b", 0.125, 0.125, 0.625], ["S", "32h", 0.0856, 0.2898, 0.9243]], "relaxed_in": "r²SCAN+rVV10", "starting_structure": "a calculated one from the Alexandria database"}, "values": {"electron_mass_mₑ": 0.76, "electron_masses_by_direction_mₑ": {"along a": 0.48, "along b": 0.76, "along c": 1.8}, "electron_density_of_states_mass_mₑ": 1.3, "effective_density_of_conduction_states_at_300_K_per_cm3": 3.8e+19, "conduction_bottom_at": "near k = (0.36, 1, 1)", "distance_to_the_next_conduction_band_eV": 0.09, "hole_mass_mₑ": 2.2, "hole_masses_by_direction_mₑ": {"along a": 1.4, "along b": 1.8, "along c": 22}, "hole_density_of_states_mass_mₑ": 2.9, "effective_density_of_valence_states_at_300_K_per_cm3": 1.2e+20, "valence_top_at": "Γ", "distance_to_the_next_valence_band_eV": 0.0}, "ground_state": {"method": "r²SCAN+rVV10", "program": "dft", "energy_above_hull_meV_per_atom": 63, "magnetic_order": "none"}, "run_times": {"this_property": ["r²SCAN+rVV10 single point with band energies, 5 runs (16 atoms, 20 k-points): from 11 s (bands at 42 k-points) to 36 s (bands at 320 k-points) on 16 vCPUs (Intel Xeon), summing to 2.0 min.", "BoltzTraP2, band interpolation and Boltzmann transport (16 atoms, 7 bands, 478 irreducible k-points): 4 s on 4 vCPUs (Intel Xeon).", "Together these used 32 vCPU-minutes."]}}